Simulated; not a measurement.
{"formula": "Sn3AsTeSe", "space_group": "P2_1/m", "property": "Bader charges", "method": {"name": "r²SCAN+rVV10, with Bader's analysis of the density", "program": "our DFT code", "known_error": "In our tests on over 100 crystals, our DFT code's and VASP's mean charges of an element differed by 0.01 e in the median, and by about 0.3 e at most, in perchlorates, where our DFT code's match a calculation with all the electrons."}, "notes": ["Sites are numbered by element in the order of the structure's list, and are given only where an element's atoms differ by 0.05 e or more.", "A Bader charge is not an oxidation state: in a salt it's usually smaller, and in an alloy it also counts how the atoms share the space.", "Our own script averages the atoms' charges, and gives any maximum of the density on a bond between two like atoms of a non-metal or metalloid to those atoms.", "Electrons between the atoms, as in an electride, count as an atom's unless the density has a maximum there.", "The values leave out spin–orbit coupling."], "structure": {"cell": {"a": 7.269, "b": 4.118, "c": 11.346, "beta": 101.87}, "sites": [["Sn", "2e", 0.0364, 0.25, 0.1427], ["Sn", "2e", 0.2546, 0.25, 0.5059], ["Sn", "2e", 0.5447, 0.25, 0.1501], ["As", "2e", 0.2314, 0.25, 0.9468], ["Te", "2e", 0.6533, 0.25, 0.7108], ["Se", "2e", 0.8735, 0.25, 0.3645]], "relaxed_in": "r²SCAN+rVV10", "starting_structure": "a calculated one from the Alexandria database"}, "values": {"mean_charges_e": {"Sn": 0.76, "As": -0.8, "Te": -0.64, "Se": -0.86}, "charges_of_unlike_sites_e": {"Sn1": 0.73, "Sn2": 0.84, "Sn3": 0.73}, "mean_basin_volumes_Å3": {"Sn": 23.9, "As": 27.9, "Te": 36.4, "Se": 30.2}}, "ground_state": {"method": "r²SCAN+rVV10", "program": "our DFT code", "energy_above_hull_meV_per_atom": 77, "magnetic_order": "none"}, "run_times": {"this_property": ["Our DFT code, r²SCAN+rVV10 single point with Bader charges (12 atoms, 294 k-points): 16 s on 16 vCPUs (AMD EPYC)."]}}